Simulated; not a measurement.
{"formula": "CuNi6S8", "space_group": "R-3", "property": "orbital make-up of the electronic states", "method": {"name": "r²SCAN, with Löwdin's projections of the states", "program": "our DFT code", "known_error": "In our tests on 61 crystals, our DFT code and VASP agreed within 0.05 eV on a centre and 1 point on a share nine times in ten, but another choice of orbitals often changes a share by 10 to 60% of itself, and typically moves a centre by 0.1 eV, or by 0.3 for an early metal's d and 0.7 for a metal's p."}, "notes": ["Our DFT code projects the states on free atoms' orbitals, made orthogonal by Löwdin's method, and our own script averages over energy, so counts and shares are approximate.", "A shell's centre is the mean energy of the middle 80% of its filled states, over all its element's atoms, and its marks are the means around their 10% and 90% points. Its count includes its share of the bonds, so a formally empty shell has one too.", "Energies are from the Fermi level, and states are counted down to −12 eV, or −17 for S 3p. A shell may have gaps between its marks, so its centre is a mean and needn't be a level. Weight in a distant band can pull a mark far out, and the centre too.", "Densities of states are of both spins, and are converged to about 5%, except beside narrow peaks and in dips. Those at the Fermi level are averaged over about 0.1 eV, so beside a steep edge they take in its tail.", "The rest of the states lies in shells that aren't named, such as most elements' outer s, or in no orbital, as between the atoms. Most metals' empty p shells aren't projected on, so their neighbours' counts and shares take in part of that weight.", "The remaining notes are on the crystal's structure and ground state.", "Without a U, r²SCAN can turn an insulating sulfide or selenide with moments into a metal, as r²SCAN did GaV₄S₈ in our tests, though most such metals had no gap in HSE06 either."], "caution": "The crystal's structure or ground state is in some doubt; see the notes after the results.", "structure": {"cell": {"a": 9.161, "c": 9.783}, "sites": [["Cu", "3a", 0, 0, 0], ["Ni", "18f", 0.0209, 0.1886, 0.3767], ["S", "6c", 0, 0, 0.2217], ["S", "18f", 0.0404, 0.4104, 0.2526]], "relaxed_in": "r²SCAN", "starting_structure": "a calculated one from the Alexandria database"}, "values": {"filled_shells": {"Cu 3d": {"electrons_per_atom": 9.7, "centre_eV": -2.28, "lower_mark_eV": -3.6, "upper_mark_eV": -1.6}, "Ni 3d": {"electrons_per_atom": 8.6, "centre_eV": -2.62, "lower_mark_eV": -5.0, "upper_mark_eV": -1.0}, "S 3p": {"electrons_per_atom": 4.6, "centre_eV": -4.38, "lower_mark_eV": -6.7, "upper_mark_eV": -1.2}}, "states_at_the_fermi_level_per_eV_per_atom": 0.31, "mean_states_per_eV_per_atom_in_ranges_from_the_fermi_level": {"−1.5 to 0 eV": 0.66, "−0.3 to 0 eV": 0.4, "0 to 0.3 eV": 0.42, "0 to 1.5 eV": 0.64}, "shares_at_the_fermi_level_percent": {"Ni 3d": 47, "S 3p": 46, "Cu 3d": 2, "the rest": 6}, "states_at_the_fermi_level_per_eV_per_atom_of_its_element": {"Cu 3d": 0.081, "Ni 3d": 0.36, "S 3p": 0.26}}, "ground_state": {"method": "r²SCAN", "program": "our DFT code", "energy_above_hull_meV_per_atom": 108, "magnetic_order": "ferromagnetic"}, "notes_on_the_results": {"notes": ["Within 1.5 eV of the Fermi level the density of states, per eV and atom and averaged over about 0.1 eV, is highest (1.26) at the lower end of that range. Within 1.5 eV of the Fermi level it is lowest (0.31) at the Fermi level.", "The remaining notes are on the crystal's structure and ground state.", "DFT often gives a metal weak moments that the real one lacks, so this one's may not be real."]}, "run_times": {"this_property": ["Our DFT code, r²SCAN single point with density of states (15 atoms, 6×6×6 k-mesh, 11×11×11 k-mesh for the density of states, spin-polarised): 93 s on 16 vCPUs (Intel Xeon)."]}}